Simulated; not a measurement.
{"formula": "HgZnO2", "space_group": "Pna2_1", "property": "elastic stiffness", "method": {"name": "r²SCAN, from the stresses under small strains with the atoms relaxed, at 0 K", "program": "dft", "known_error": "In our tests of r²SCAN on semiconductors and insulators without moments, the bulk modulus was typically 6% from the measured one (167 crystals), and the shear modulus 4%, mostly too high (57)."}, "notes": ["The values leave out spin–orbit coupling.", "The remaining notes are on the crystal's structure and ground state.", "The gap of an oxide of Zn, Cd, In or tetravalent Sn in r²SCAN is often half the real one."], "caution": "Some of these results are doubtful; see the notes after them.", "structure": {"cell": {"a": 5.947, "b": 7.031, "c": 6.069}, "sites": [["Hg", "4a", 0.0263, 0.1271, 0], ["Zn", "4a", 0.065, 0.3777, 0.4041], ["O", "4a", 0.017, 0.4057, 0.0816], ["O", "4a", 0.1072, 0.8523, 0.9519]], "relaxed_in": "r²SCAN", "starting_structure": "a calculated one from the Alexandria database"}, "values": {"bulk_modulus_GPa": null, "shear_modulus_GPa": null, "young_modulus_GPa": null, "poisson_ratio": null, "elastically_stable": null, "elastic_constants_GPa": null, "density_g_per_cm3": 7.8}, "ground_state": {"method": "r²SCAN", "program": "dft", "energy_above_hull_meV_per_atom": 87, "magnetic_order": "none"}, "notes_on_the_results": {"notes": ["A strain of about 1% moves atoms by up to 0.15 Å, too far for the stresses to be taken as linear in it, so there are no reliable elastic constants. The crystal is very soft along that motion, or unstable. Atoms of the site O2, counting that element's sites in the structure's order, move furthest, one of them roughly along [012], under the strain ε₃ = −1%, ε₆ = +1.5% (x along a and y in the plane of a and b).", "A linear fit to the stresses all the same gives, in GPa, C₁₁ = 64.1, C₁₂ = 85.2, C₁₃ = 19.0, C₂₂ = 259, C₂₃ = 73.5, C₃₃ = 38.3, C₄₄ = 25.6, C₅₅ = 4.4, C₆₆ = 13.8 (atoms relaxed under strains of about 1%, x along a and y in the plane of a and b). Hill's mean of those gives a bulk modulus of 48.7 GPa and a shear modulus of 15.5 GPa. These numbers may be far off, and don't count as results.", "The remaining notes are on the crystal's structure and ground state.", "Another structure of this formula, one built by analogy with a form of HgCdO₂, in space group R-3m, lies 29 meV per atom below the crystal."]}, "run_times": {"this_property": ["r²SCAN relaxation in a fixed cell for the elastic constants, 6 runs (16 atoms, 72 k-points): from 18 s to 36 s (both of those: 5 steps) on 16 vCPUs (AMD EPYC), summing to 2.6 min."]}}